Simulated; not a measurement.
{"formula": "CaIn2TiO6", "space_group": "R3", "property": "electronic permittivity and Born charges", "method": {"name": "HSE06 perturbation theory, with the ions held, on the structure from r²SCAN", "program": "dft", "known_error": "In our tests of HSE06 on 19 crystals without moments, the electronic permittivity was typically 2% from the measured one, and at worst 35% too low."}, "notes": ["The indices and the reflectance, at normal incidence, hold well below the gap and above the vibrations, and the polarisability is by Clausius and Mossotti's relation. A single permittivity is a mean over directions, and the single index and the reflectance follow from the mean electronic permittivity. The principal indices are listed lowest first, and the birefringence is their spread.", "Tensors have x along a and y in the plane of a and b, and a Born tensor is that of the atom at its site's listed position, with a row for each direction of the field. An element's sites are numbered in the structure's order.", "The structure's stability wasn't tested in HSE06.", "The remaining notes are on the crystal's structure and ground state.", "In a wide-gap oxide of Ti, V, Nb, Ta, Mo or W, the gap in r²SCAN is typically 0 to 15% below the measured edge of absorption, by our tests."], "values": {"electronic_permittivity": 4.23, "refractive_index": 2.06, "principal_refractive_indices": [2.009, 2.079, 2.079], "birefringence": 0.07, "reflectance_below_the_gap": 0.119, "electronic_polarisability_Å3_per_formula_unit": 15.4, "electronic_permittivity_tensor": [[4.32, 0, 0], [0, 4.32, 0], [0, 0, 4.03]], "born_charges_e": [{"site": "Ca", "mean": 2.55, "tensor": [[2.6, 0.16, 0], [-0.16, 2.6, 0], [0, 0, 2.45]]}, {"site": "In1", "mean": 3.33, "tensor": [[3.69, -0.16, 0], [0.16, 3.69, 0], [0, 0, 2.6]]}, {"site": "In2", "mean": 3.54, "tensor": [[3.29, -0.14, 0], [0.14, 3.29, 0], [0, 0, 4.06]]}, {"site": "Ti", "mean": 5.12, "tensor": [[5.36, 0.35, 0], [-0.35, 5.36, 0], [0, 0, 4.66]]}, {"site": "O1", "mean": -2.5, "tensor": [[-2.3, -0.61, -0.66], [-0.51, -3.03, -0.6], [-0.79, -0.67, -2.18]]}, {"site": "O2", "mean": -2.35, "tensor": [[-2.76, 0.14, 0.38], [0.17, -1.88, 0.28], [0.31, 0.36, -2.41]]}]}, "structure": {"cell": {"a": 5.449, "c": 14.524}, "sites": [["Ca", "3a", 0, 0, 0], ["In", "3a", 0, 0, 0.2178], ["In", "3a", 0, 0, 0.7209], ["Ti", "3a", 0, 0, 0.5118], ["O", "9b", 0.0282, 0.338, 0.1181], ["O", "9b", 0.0676, 0.6858, 0.2745]], "relaxed_in": "r²SCAN", "starting_structure": "a calculated one from the Alexandria database"}, "ground_state": {"method": "r²SCAN", "program": "dft", "energy_above_hull_meV_per_atom": 95, "magnetic_order": "none"}, "run_times": {"this_property": ["HSE06 single point (10 atoms, 25 k-points): 10 s on 16 vCPUs (Intel Xeon).", "HSE06 DFPT permittivity and Born charges with their ground state (10 atoms, 25 k-points, further k-points of its own for the field's response): 53 s on 16 vCPUs (Intel Xeon).", "Together these used 17 vCPU-minutes."]}}